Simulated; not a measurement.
{"formula": "CsAcTiO4", "space_group": "P2_1/m", "property": "Bader charges", "method": {"name": "r²SCAN, with Bader's analysis of the density", "program": "our DFT code", "known_error": "In our tests on over 100 crystals, our DFT code's and VASP's mean charges of an element differed by 0.01 e in the median, and by about 0.3 e at most, in perchlorates, where our DFT code's match a calculation with all the electrons."}, "notes": ["Sites are numbered by element in the order of the structure's list, and are given only where an element's atoms differ by 0.05 e or more.", "A Bader charge is not an oxidation state: in a salt it's usually smaller, and in an alloy it also counts how the atoms share the space.", "Our own script averages the atoms' charges, and gives any maximum of the density on a bond between two like atoms of a non-metal or metalloid to those atoms.", "The values leave out spin–orbit coupling.", "The remaining notes are on the crystal's structure and ground state.", "In a wide-gap oxide of Ti, V, Nb, Ta, Mo or W, the gap in r²SCAN is typically 0 to 15% below the measured edge of absorption, by our tests."], "structure": {"cell": {"a": 6.365, "b": 6.136, "c": 8.116, "beta": 106.58}, "sites": [["Cs", "2e", 0.1952, 0.25, 0.4249], ["Ac", "2e", 0.2806, 0.25, 0.945], ["Ti", "2e", 0.7458, 0.25, 0.8365], ["O", "2e", 0.9295, 0.25, 0.7021], ["O", "2e", 0.9352, 0.25, 0.0474], ["O", "4f", 0.4419, 0.5207, 0.1735]], "relaxed_in": "r²SCAN", "starting_structure": "a calculated one from the Alexandria database"}, "values": {"mean_charges_e": {"Cs": 0.87, "Ac": 2.28, "Ti": 2.14, "O": -1.32}, "charges_of_unlike_sites_e": {"O1": -1.32, "O2": -1.29, "O3": -1.34}, "mean_basin_volumes_Å3": {"Cs": 38.5, "Ac": 23.2, "Ti": 8.4, "O": 18.9}}, "ground_state": {"method": "r²SCAN", "program": "our DFT code", "energy_above_hull_meV_per_atom": 68, "magnetic_order": "none"}, "notes_on_the_results": {"notes": ["The basins leave out 4% of the cell, where the density is under 0.001 electrons per bohr³."]}, "run_times": {"this_property": ["Our DFT code, r²SCAN single point with Bader charges (14 atoms, 120 k-points): 98 s on 4 vCPUs (Intel Xeon)."]}}